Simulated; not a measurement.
{"formula": "ZnTa2O6", "space_group": "P4_2/mnm", "property": "the electronic and static permittivities, Born charges and optical vibrations at Γ", "method": {"name": "a repeat of the dielectric response, starting from the crystal as relaxed in r²SCAN", "program": "VASP 6.6.1", "run_in": "r²SCAN", "the_first_calculation_was_run_in": "r²SCAN", "as_run": ["VASP calculated the response to a field from finite fields, and the vibrations at Γ from displacements in r²SCAN, for the crystal as our DFT code relaxed it."], "by_quantity": ["birefringence: r²SCAN, of the electrons alone, at long wavelengths; in size", "refractive index: r²SCAN, of the electrons alone, at long wavelengths"], "the_first_calculation_in_general": "Perturbation theory gives the electronic permittivity and, except in most magnets, the Born charges. Where it can't take the ground state's functional, another stands in. Harmonic vibrations give the ions' part. Against measurements, r²SCAN's electronic permittivity was typically 5% off (HSE06's 2%), at worst 31% high or 66% low, and the top frequency 3%. Across 120 crystals, r²SCAN's static permittivity was typically 4% off below 20, and 21% above. Our DFT code gives the electrons' response and force constants. A repeat uses VASP. Our own scripts take slopes where runs give only forces or Berry phases, impose symmetry and sum rules, find the modes, and apply Gonze and Lee's formulas.", "caveats": ["VASP's response to a field is on a fixed k-mesh, and unlike our DFT code's has no test of its own error.", "This is the trirutile form. The usual form is orthorhombic, so a measurement may be of that."]}, "notes": ["VASP calculated the response to a field from finite fields, and the vibrations at Γ from displacements in r²SCAN, for the crystal as our DFT code relaxed it.", "VASP's response to a field is on a fixed k-mesh, and unlike our DFT code's has no test of its own error. We set its finite fields up to 2.5 times as strong as those from which VASP warns of tunnelling."], "values": {"electronic_permittivity": 5.07, "static_permittivity": 35.8, "refractive_index": 2.251, "birefringence": 0.08, "lowest_optical_vibration_at_Γ_in_cm⁻¹": 36, "highest_vibration_at_Γ_without_the_longitudinal_shift_in_cm⁻¹": 897, "highest_vibration_at_Γ_with_the_longitudinal_shift_in_cm⁻¹": 897}, "structure": {"cell": {"a": 4.739, "c": 9.188}, "sites": [["Zn", "2a", 0, 0, 0], ["Ta", "4e", 0, 0, 0.332], ["O", "4f", 0.3109, 0.3109, 0], ["O", "8j", 0.2957, 0.2957, 0.323]], "relaxed_in": "r²SCAN", "starting_structure": "a calculated one from the Materials Cloud three-dimensional crystals database, as copied in the data set Massive Atomic Diversity"}, "notes_on_the_results": {"notes": ["Electronic permittivity ε∞, with the ions held: 4.95 in the plane of a and b and 5.31 along c, with a mean of 5.07. Well below the gap and above the vibrations, the mean gives a refractive index of 2.251, and the birefringence is 0.080, with the higher index for a field along c.", "Born charges in e, as means over directions: Zn +2.64 (principal values +2.28, +2.80 and +2.83), Ta +7.27 (principal values +6.21, +7.76 and +7.85), O1 −2.68 (principal values −4.04, −2.76 and −1.24), O2 −2.95 (principal values −5.41, −2.11 and −1.34).", "Static permittivity, with the ions free and the cell held: 36.6 in the plane of a and b and 34.4 along c, with a mean of 35.8. Of the 30.8 that the ions add to the mean, 13.0 comes from the vibration at 210 cm⁻¹ (kinetic energy 73% O and 22% Ta), 8.05 from that at 275 cm⁻¹ (74% O and 24% Ta) and 3.30 from that at 160 cm⁻¹ (81% Zn and 10% O). The lowest vibration that adds 0.1 or more is at 98 cm⁻¹ (77% Zn and 22% Ta), and adds 0.48. The polar vibrations' mean frequency, weighted by what each adds and taken over inverse squares, is 217 cm⁻¹.", "Optical vibrations at Γ, without the longitudinal shift, run from 36 to 897 cm⁻¹, and number 51. The lowest one's kinetic energy is 99% Ta, and the highest one's 99% O. With the field that a long polar wave brings, the polar vibrations reach 887 cm⁻¹ at most, so the highest frequency is still the 897 of one that isn't polar."]}, "run_times": {"this_calculation": ["VASP, r²SCAN finite-field permittivity and Born charges with their ground state (18 atoms, 75 k-points): 1.8 h on 16 vCPUs (AMD EPYC).", "VASP, r²SCAN forces in one displaced cell for Γ phonons, 16 runs (18 atoms, 75 k-points): 80 s to 4.5 min each on 16 vCPUs, summing to 36 min.", "Together these used 38 vCPU-hours."]}}